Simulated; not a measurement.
{"formula": "Cu12Sb4S13", "space_group": "I-43m", "property": "relaxed structure and ground state", "method": {"name": "BEEF-vdW", "program": "VASP 6.6.1", "in_general": "The crystal is relaxed with density functional theory in VASP, a plane-wave PAW code, using BEEF-vdW, a nonlocal van der Waals functional that was trained on molecules, solids and surfaces, with spin. DFT starts from a learned potential's guess (PET-MAD or PET-OMat) where that lies near the starting structure, and from the starting structure too where the guess goes far. A few collinear magnetic orders are tried wherever a moment survives, and the relaxation keeps the starting symmetry unless such an order lowers it. All this is at 0 K, for perfectly ordered crystals, without zero-point energy, spin–orbit coupling or a Hubbard U. VASP gives the energies, forces and stresses, and our own optimiser moves the atoms and the cell, with the stress corrected for the finite cutoff.", "caveats": ["The ground state's runs didn't search the filling of the open d or f shell, so a state of lower energy, perhaps with a gap, may have been missed."]}, "structure": {"cell": {"a": 10.507}, "sites": [["Cu", "12d", 0.25, 0.5, 0], ["Cu", "12e", 0.2226, 0, 0], ["Sb", "8c", 0.2305, 0.2305, 0.2305], ["S", "2a", 0, 0, 0], ["S", "24g", 0.1163, 0.1163, 0.6355]], "relaxed_in": "BEEF-vdW", "starting_structure": "a measured one from the Crystallography Open Database", "before_relaxation": {"space_group": "I-43m", "cell": {"a": 10.329}, "sites": [["Cu", "12d", 0.25, 0.5, 0], ["Cu", "12e", 0.2178, 0, 0], ["Sb", "8c", 0.2313, 0.2313, 0.2313], ["S", "2a", 0, 0, 0], ["S", "24g", 0.116, 0.116, 0.6369]]}}, "values": {"volume_Å3_per_atom": 20.0, "density_g_per_cm3": 4.77, "formation_energy_eV_per_atom": -0.239, "band_gap_eV": 0.0, "magnetic_order": "ferromagnetic", "net_spin_moment_μB_per_formula_unit": 1.77, "largest_atomic_spin_moment_μB": 0.13}, "measured": ["Measured at 295 K: a = 10.329 Å (Pfitzner et al., Acta Crystallographica B, 1997; COD 2101864). The relaxed volume is 5.3% larger. In the measured cell, the relaxed fractional coordinates put every atom within 0.05 Å of its measured place."], "notes_on_the_results": {"notes": ["Relaxed Cu₁₂Sb₄S₁₃: space group I-43m, 29 atoms in the primitive cell, 20.00 Å³ per atom, 4.77 g/cm³", "Neighbours: Cu1 has 4 S at 2.34 Å [CuS₄ tetrahedron]. Cu2 has 3 S (2 at 2.28 and 1 at 2.34 Å) [distorted CuS₃ trigonal plane]. Sb has 3 S at 2.49 Å [SbS₃ trigonal pyramid]. S1 has 6 Cu at 2.34 Å. S2 has 3 Cu (1 at 2.28 and 2 at 2.34 Å) and 1 Sb at 2.49 Å. The shortest Cu–Cu distance is 3.31 Å and Cu–Sb 3.43 Å.", "Formation energy: −0.239 eV per atom, from fcc Cu (space group Fm-3m), rhombohedral Sb (space group R-3m) and orthorhombic S₈ (space group Fddd).", "Magnetism: undecided, since the lowest states are too close to rank with confidence. One has no moments, and the results here are for another, which is ferromagnetic, with a net moment of 1.77 μB per formula unit (μ₀M = 0.036 T). The moments within atomic spheres, whose radii are about 0.4 of each atom's shortest bond and so grow with it, are Cu1 0.13, Cu2 0.04, S2 0.04 μB. DFT often gives a metal weak moments that the real one lacks, so these may not be real.", "This is the lowest state found from two collinear starts. On the structure relaxed from parallel spins, rougher runs with fewer k-points give the states these energies in meV per magnetic atom: parallel, −1.6; no moments, 0. With the full k-points, and relaxed only where that promised a gain, the best other state lies 2.8 meV per magnetic atom higher. The atoms that count as magnetic here are half of the Cu.", "Band gap (BEEF-vdW): none, so it is a metal. Its Fermi level lies about 0.1 eV below a gap of about 1.2 eV, with 2 holes between them for every 29 atoms. The density of states at the Fermi level, averaged over about 0.1 eV, is 0.76 per eV per atom. Its spin polarisation is 41%, in favour of the minority spin. It is on the verge of being a half-metal, and isn't counted as one: the majority spin has a gap of 1.33 eV, with the Fermi level within 0.05 eV of its lower edge."]}, "run_times": {"this_calculation": ["VASP, BEEF-vdW single point, 5 runs (29 atoms): from 86 s (4×4×4 k-mesh, light settings) to 6.5 min (5×5×5 k-mesh, spin-polarised) on 32 vCPUs, summing to 19 min.", "The learned potential PET-OMat, finite-difference Hessian to precondition DFT's relaxation (29 atoms): 8 s on 4 vCPUs (Intel Xeon).", "VASP, BEEF-vdW relaxation (29 atoms, 32 k-points, 3 steps): 10 min on 32 vCPUs (AMD EPYC).", "VASP, BEEF-vdW single point with band energies (29 atoms, 5×5×5 k-mesh, bands at 29 k-points, spin-polarised): 13 min on 32 vCPUs (Intel Xeon).", "Together these used 23 vCPU-hours."]}}